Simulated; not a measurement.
{"formula": "K2AuSbBr6", "space_group": "P1", "property": "electric field gradients and quadrupole couplings", "method": {"name": "r²SCAN+rVV10", "program": "dft", "known_error": "These runs use's own PAW data, which differ from the ground state's."}, "notes": ["The gradients are for atoms at rest. Vzz is the tensor's principal value of largest size. A coupling is the size of eQVzz/h, for the isotope's tabulated quadrupole moment Q (Stone, IAEA, INDC(NDS)-0833, 2021). A site's number counts its element's sites in the structure's order.", "Spin–orbit coupling is left out, which can move the gradients at and beside Au and Sb. In our tests it moved some heavy elements' by next to nothing, and Bi's in Bi₂Se₃ by over half.", "The remaining notes are on the crystal's structure and ground state.", "In our tests on compounds of Rh, Ir, Pd, Pt or Au with oxygen or a halogen, the gap in r²SCAN+rVV10 was typically 30 to 50% narrower than HSE06's, which may itself be too wide.", "With spin–orbit coupling a gap in r²SCAN+rVV10 is usually too narrow, so it needn't be nearer the real one than the gap without."], "caution": "The crystal's structure or ground state is in some doubt; see the notes after the results.", "values": {"sites": {"K1": {"Vzz_1e21_V_per_m2": 1.02, "asymmetry": 0.77, "isotope": "39K", "quadrupole_coupling_size_MHz": 1.49, "highest_NQR_line_MHz": 0.814}, "K2": {"Vzz_1e21_V_per_m2": 0.75, "asymmetry": 0.5, "isotope": "39K", "quadrupole_coupling_size_MHz": 1.09, "highest_NQR_line_MHz": 0.568}, "Au": {"Vzz_1e21_V_per_m2": -34.9, "asymmetry": 0.23, "Vzz_axis": "towards a neighbouring Br", "isotope": "197Au", "quadrupole_coupling_size_MHz": 461, "highest_NQR_line_MHz": 233}, "Sb": {"Vzz_1e21_V_per_m2": 3.29, "asymmetry": 0.11, "isotope": "121Sb", "quadrupole_coupling_size_MHz": 43.1, "highest_NQR_line_MHz": 12.9}, "Br1": {"Vzz_1e21_V_per_m2": 23.7, "asymmetry": 0.04, "isotope": "79Br", "quadrupole_coupling_size_MHz": 177, "highest_NQR_line_MHz": 88.5}, "Br2": {"Vzz_1e21_V_per_m2": 23.9, "asymmetry": 0.15, "isotope": "79Br", "quadrupole_coupling_size_MHz": 179, "highest_NQR_line_MHz": 89.6}, "Br3": {"Vzz_1e21_V_per_m2": 33.0, "asymmetry": 0.05, "isotope": "79Br", "quadrupole_coupling_size_MHz": 246, "highest_NQR_line_MHz": 123}, "Br4": {"Vzz_1e21_V_per_m2": 30.6, "asymmetry": 0.38, "isotope": "79Br", "quadrupole_coupling_size_MHz": 228, "highest_NQR_line_MHz": 117}, "Br5": {"Vzz_1e21_V_per_m2": 34.0, "asymmetry": 0.13, "isotope": "79Br", "quadrupole_coupling_size_MHz": 254, "highest_NQR_line_MHz": 127}, "Br6": {"Vzz_1e21_V_per_m2": 34.7, "asymmetry": 0.33, "isotope": "79Br", "quadrupole_coupling_size_MHz": 259, "highest_NQR_line_MHz": 132}}}, "structure": {"cell": {"a": 7.855, "b": 7.8, "c": 7.711, "alpha": 59.28, "beta": 90.57, "gamma": 61.73}, "sites": [["K", "1a", 0, 0, 0], ["K", "1a", 0.4589, 0.0542, 0.3723], ["Au", "1a", 0.2204, 0.6146, 0.826], ["Sb", "1a", 0.6868, 0.5873, 0.1514], ["Br", "1a", 0.0191, 0.1139, 0.3504], ["Br", "1a", 0.3747, 0.0748, 0.9233], ["Br", "1a", 0.4557, 0.4772, 0.3775], ["Br", "1a", 0.5627, 0.5101, 0.8276], ["Br", "1a", 0.88, 0.6185, 0.407], ["Br", "1a", 0.868, 0.7722, 0.8098]], "relaxed_in": "r²SCAN+rVV10", "starting_structure": "a calculated one from the Alexandria database"}, "ground_state": {"method": "r²SCAN+rVV10", "program": "dft", "energy_above_hull_meV_per_atom": 66, "magnetic_order": "none"}, "notes_on_the_results": {"notes": ["By Löwdin's projections in the DFT code, Au's d orbitals hold 9.75 electrons, and dxy + dx²−y² − (dxz + dyz)/2 − dz² is +0.21, with z along the axis of Vzz. These counts move charge from anions to cations, so they compare only between sites with like neighbours, and to about 0.03 electron. A positive imbalance makes Vzz more positive, but uneven p orbitals, which aren't counted, often outweigh it.", "The gradient at Au is less sure than the known error says. Those of linear gold(I) were 11 to 38% too small, and those of square-planar gold(III) up to 1.9 mm/s off, most of all where the measured one is near zero.", "The remaining notes are on the crystal's structure and ground state.", "The crystal's relaxation moved far from the starting structure."]}, "run_times": {"this_property": ["r²SCAN+rVV10 single point with electric field gradients (10 atoms, 5×5×5 k-mesh): 87 s on 4 vCPUs (Intel Xeon).", "r²SCAN+rVV10 single point (10 atoms, 5×5×5 k-mesh): 11 s on 16 vCPUs (AMD EPYC).", "Together these used 8.7 vCPU-minutes."]}}